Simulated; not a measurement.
{"film": "amorphous In–Zn oxide (In:Zn = 5:1)", "defect": "two H in an oxygen vacancy", "method": "Plane-wave PAW DFT in VASP 6.6.1, with the potentials In_d, Ga_d_GW, Zn, O and H, at 450 eV, in a periodic amorphous cell of about 72 metal atoms, made self-consistent at the one k-point (¼, ¼, ¼). Each run begins with a rough one in PBEsol, which in a charged cell gives a BRMIX warning, as it starts from neutral atoms. Every run is a single point at a structure that r²SCAN relaxed in our DFT code, in a cell that a learned potential had quenched. A defect's structure is a minimum from a search about one site. It needn't be the lowest there, nor its charge the stable one. The cell has one defect for about 100 O, and a uniform background cancels any charge. Its O are matched to the perfect film's by the least movement, which also names any vacant site, and a distance from the defect is from the nearest of that site and its H. r²SCAN and LAK are meta-GGAs, and HSE06 is a screened hybrid. A shift is a core electron's binding energy, as XPS sees it, less its element's mean in the perfect cell. An initial-state shift has no hole, and is that of the depth of r²SCAN's 1s level, for the metals too. A shift with the hole comes from the cost in total energy of taking an electron from one atom's O 1s, In 3d, Ga 2p or Zn 2p shell and out of the cell, while the valence electrons relax, without spin, and the atoms and the other core electrons are held. That cost less the 1s level's depth is set against its mean over eight O, or two atoms of that metal, drawn at random from the perfect cell, and the difference is added to the initial-state shift. A defect's cell is aligned with the perfect one on the levels of the half of the atoms that lie furthest from the defect. The atoms described are any hydroxyl's O, the nearest metal to any H on metal and, where electrons are trapped, the nearby metal or pair of metals whose spheres gain most s electrons in r²SCAN. Beside an H, those must also match the metals that hold the electrons in our DFT code. If that leaves no O or no metal, the most changed one is added, which is that within 4 Å whose 1s level the defect moves most, up or down. In, Ga and Zn count as bonded to O within 2.65, 2.35 and 2.5 Å, and to H within 2.45, 2.2 and 2.25, and H to O within 1.3.", "film's_making": "The film is modelled by 7 cubic, periodic and stoichiometric cells of 174 atoms, with no surface and no hydrogen of their own. A learned potential cooled each from a melt, at 30 K/ps from 1,900 to 700 K, at no pressure. Most compositions were cooled more slowly, but those like this one then tend to crystallise. 1 more of this film's cells was dropped for beginning to crystallise. r²SCAN relaxed the cells to zero pressure, though a cube keeps a shear stress of about 1 GPa, and aged them: it put a vacancy (neutral, and +2) or a proton at each O, or a hydride beside each metal atom, relaxed, undid that and relaxed again, and kept any form that was over 0.04 eV lower with no O–O or metal–metal bond. A wider search can still find lower ones. A sputtered or ALD film isn't made so, and its structure may differ.", "known_errors": "An initial-state shift can have the wrong sign beside a defect: in our first 450 or so defects, r²SCAN's hole added 0.4 to 1.0 eV at a hydroxyl, and took 0.3 to 1.0 eV from a metal with trapped electrons, 0.2 ± 0.1 from a hydride's metal and 0.1 ± 0.2 from an O beside a vacancy. Beside a charged defect that was alone, with no free carriers, the shifts would be roughly 0.2 eV higher for each positive charge and lower for each negative one, which can be 100% of them, and that isn't added. The few drawn atoms leave the zero of the shifts with a hole unsure by about 0.04 eV, or 8% of a shift of 0.5 eV. In five defects' cells, a cutoff of 600 eV or four k-points moved r²SCAN's shifts by at most 0.01 eV, or 2% of their mean size. Between gases, such shifts were within about 5% of those of PySCF with all electrons, though each metal had only two or three gases. No larger cell was tried, and no second code has repeated a film.", "lab_check": "Against hydroxyls' measured O 1s shifts in eight crystalline hydroxides and oxyhydroxides, r²SCAN's were 14% (0.16 eV) off on average, mostly too small, which passes our bar of 25%. LAK's and HSE06's were 12% off. In amorphous InGaZnO₄, ZnGa₂O₄ and ZnAl₂O₄, seven separations of O 1s from a metal's line, less the same in that metal's own oxide, were 92% (0.23 eV) off in r²SCAN, which misses that bar, though the sources themselves scatter by 0.1 to 0.3 eV. The shifts of metal–metal bonds in GaSe and InSe had the right sign and were 33% too small, but are too few for a test. No shift at a vacancy or a hydride was checked.", "series": "XPS shifts: pairs of H in oxygen vacancies in amorphous In–Zn oxide (In:Zn = 5:1)", "cell": {"name": "cell 4, site 76", "atoms_with_no_defect": "In60 Zn12 O102", "side_Å": 13.25, "film's_density_g/cm³": 6.63}, "charge": "+2", "hydrogen_is": "one H on metal and a hydroxyl", "metals_about_the_vacant_site_in_the_perfect_film": "In3", "atoms_within_4_Å_of_the_defect_or_described_below,_by_their_numbers_in_this_cell,_xyz_in_Å": "the vacant site: -0.25 -0.04 -0.05; H 173: 0.00 0.00 0.00; H 174: 1.32 -0.51 2.24; O 80: 1.42 0.29 2.77; In 8: 1.46 -0.98 -0.26; O 170: 0.72 -2.47 1.25; In 7: -0.36 1.52 1.68; In 17: 1.98 -0.99 4.52; O 104: 3.28 -0.51 0.80; O 72: 0.27 -2.20 3.96; O 141: 1.28 2.21 0.71; In 35: -2.33 -0.99 -1.43; O 90: -1.67 -0.10 2.25; O 142: -1.60 -2.48 -0.14; Zn 64: -1.13 -1.94 1.82; In 28: 3.10 1.57 1.40; O 88: -1.92 0.88 -2.24; O 100: 3.17 -2.47 3.39; Zn 66: 1.36 -3.41 2.88; O 73: -0.09 -1.17 -2.80; O 163: -2.12 2.31 0.69; O 81: 2.60 -0.14 -1.93; In 5: -1.17 0.26 4.33; In 21: -1.82 2.80 -1.32; In 23: 4.50 -1.96 1.80; O 166: 1.81 -2.77 -1.32; O 172: 0.12 3.01 -1.96; O 125: 0.39 -0.07 5.69; O 99: -3.77 -0.87 0.27; O 86: -1.00 2.20 3.53; In 46: -3.67 0.92 1.47; In 32: 0.07 -3.89 -0.27; Zn 68: 1.15 3.71 -0.44; O 82: 3.14 0.43 5.58; O 115: 3.55 2.71 3.04", "atoms": [{"line": "O 1s of atom 80", "is": "a hydroxyl's O", "neighbours_(and_how_many_O_each_metal_has)": "In at 2.24 Å (6 O), In at 2.42 Å (5 O), In at 2.51 Å (5 O); H at 0.971 Å", "from_the_defect_Å": 0.97, "in_the_perfect_film": "In at 2.12 Å (6 O), In at 2.19 Å (5 O), In at 2.27 Å (6 O)", "moved_from_there_Å": 0.12, "initial-state_shift_in_r²SCAN_eV": 0.92, "of_which_the_change_from_the_perfect_film_eV": 1.57, "shift_with_the_hole_eV": {"r²SCAN": 1.66, "LAK": 1.84, "HSE06": 1.65}}, {"line": "In 3d of atom 8", "is": "the nearest metal to an H on metal", "neighbours": "O at 2.11, 2.16, 2.19 and 2.24 Å; H at 1.78 Å; nearest metal In at 3.17 Å", "from_the_defect_Å": 1.78, "in_the_perfect_film": "O at 2.04, 2.11, 2.15, 2.16 and 2.29 Å; nearest metal Zn at 3.12 Å", "moved_from_there_Å": 0.26, "initial-state_shift_in_r²SCAN_eV": 0.53, "of_which_the_change_from_the_perfect_film_eV": 0.47, "shift_with_the_hole_eV": {"r²SCAN": 0.34, "LAK": 0.33, "HSE06": 0.35}}], "other_atoms_within_4_Å": {"columns": "the atom (and its neighbours), its distance from the defect in Å, its initial-state shift in r²SCAN, and the change in that from the perfect film, in eV", "rows": ["O 170 (In2Zn2) 2.27 0.09 0.27", "In 7 (5 O and 1 H, was 6 O) 2.29 0.34 0.89", "In 17 (6 O) 2.43 -0.19 0.06", "O 104 (In3Zn) 2.43 0.70 0.11", "O 72 (In2Zn, was In2Zn2) 2.63 -0.25 0.08", "O 141 (In2Zn) 2.65 0.06 0.75", "In 35 (6 O) 2.67 0.63 0.68", "O 90 (In3Zn) 2.70 0.45 0.42", "O 142 (In3Zn) 2.79 0.13 0.34", "Zn 64 (4 O, was 5 O) 2.81 0.17 0.20", "In 28 (5 O) 2.86 0.24 0.54", "O 88 (In4) 2.91 0.56 0.08", "O 100 (In3Zn) 2.93 0.40 0.10", "Zn 66 (4 O) 2.97 -0.03 0.14", "O 73 (In4) 2.98 0.26 -0.03", "O 163 (In4) 3.09 0.79 0.32", "O 81 (In3Zn) 3.24 0.54 0.19", "In 5 (5 O) 3.34 -0.07 0.15", "In 21 (5 O) 3.49 0.29 0.01", "In 23 (5 O) 3.52 0.05 0.07", "O 166 (In4) 3.56 0.21 0.07", "O 172 (In2Zn) 3.59 0.16 -0.12", "O 125 (In4) 3.61 0.00 -0.02", "O 99 (In4) 3.63 0.26 0.15", "O 86 (In3, was In4) 3.80 -0.01 0.22", "In 46 (5 O) 3.86 0.51 0.14", "In 32 (6 O) 3.86 -0.11 0.27", "Zn 68 (4 O) 3.91 -0.33 0.12", "O 82 (In4) 3.92 0.06 0.06", "O 115 (In3) 4.00 0.31 0.25"]}, "initial-state_shifts_in_r²SCAN_of_the_cell's_100_O_other_than_a_hydroxyl's": {"mean_change_from_the_perfect_film_of_the_18_within_4_Å_eV": 0.18, "greatest_eV": {"here": 0.86, "at_the_same_sites_in_the_perfect_film": 0.88}, "number_over_+0.8_eV": {"here": 2, "at_the_same_sites_in_the_perfect_film": 1}}, "rough_addition_to_the_shifts_beside_the_defect_if_it_were_alone,_with_no_background_or_free_carriers,_as_a_point_charge_in_the_film's_calculated_static_permittivity_eV": 0.33, "mean_seconds_for_one_hole_on_16_vCPUs,_with_the_last_two_starting_from_r²SCAN's_orbitals": {"the start in PBEsol": 202, "r²SCAN": 306, "LAK": 354, "HSE06": 2058}, "run_times": ["r²SCAN ground state, with core levels and field gradients, in VASP, 2 runs (174 to 175 atoms): 573 to 588 s each on 16 vCPUs (Intel Xeon).", "single points with a core hole in r²SCAN, then LAK, then HSE06, in VASP, 2 runs (175 atoms): 2,479 to 3,360 s each on 16 vCPUs (AMD EPYC, Intel Xeon).", "LAK ground state, with core levels and field gradients, in VASP (175 atoms): 906 s on 16 vCPUs (AMD EPYC).", "HSE06 ground state, with core levels and field gradients, in VASP (175 atoms): 2,883 s on 16 vCPUs (AMD EPYC)."]}